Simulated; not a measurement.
{"formula": "WO3", "space_group": "P6/mmm", "property": "band gap", "method": {"name": "HSE06, without phonons or spin–orbit coupling, but for the values that name the coupling", "program": "dft", "known_error": "In our tests on 150 semiconductors to which it gave 1 to 4 eV, HSE06 missed the measured gap by 0.3 eV on average, and was up to about 1 eV too narrow in ionic ones."}, "notes": ["The change that spin–orbit coupling makes to the gap is from HSE06 made self-consistent with it.", "In our tests on 16 gaps under 4 eV, HSE06 with the coupling was 0.2 eV narrower than measured on average, and it can be 1 eV narrower in an ionic crystal."], "caution": "The crystal's structure or ground state is in some doubt; see the notes after the results.", "values": {"band_gap_eV": 1.75, "gap_type": "indirect", "valence_top_at": "A", "conduction_bottom_at": "Γ", "least_direct_gap_eV": 2.53, "least_direct_gap_at": "M", "band_gap_with_spin_orbit_eV": 1.69, "least_direct_gap_with_spin_orbit_eV": 2.51}, "measured": ["Measured on WO3 (hexagonal, P6/mmm): band gap 2.74 eV (nanostructure, UV-vis diffuse reflectance).", "Measured on WO3 (hexagonal, P6/mmm): optical gap 3.17 eV (nanostructure, hydrothermal nanosheet film grown with 20% ethanol, UV-Vis Tauc plot).", "Measured on WO3 (P21/c): smallest direct gap 3.5 eV (direct optical gap, photoelectrochemical)."], "structure": {"cell": {"a": 7.381, "c": 3.797}, "sites": [["W", "3f", 0.5, 0, 0], ["O", "3g", 0.5, 0, 0.5], ["O", "6l", 0.2142, 0.4284, 0]], "relaxed_in": "r²SCAN", "starting_structure": "a calculated one from the Materials Project"}, "ground_state": {"method": "r²SCAN", "program": "dft", "energy_above_hull_meV_per_atom": 48, "band_gap_eV": 0.97, "band_gap_with_spin_orbit_eV": 0.9, "magnetic_order": "none"}, "notes_on_the_results": {"notes": ["The remaining notes are on the crystal's structure and ground state.", "The crystal lies 48 meV per atom above another structure of this formula, a measured one (COD 2106293) in space group P-1."]}, "run_times": {"this_property": ["HSE06 single point with band energies, 2 runs (12 atoms): 17 s (45 k-points, bands at 2 k-points) and 26 s (112 k-points, bands at 1 k-point) on 16 vCPUs (AMD EPYC).", "HSE06+SOC single point with band energies (12 atoms, 45 k-points, bands at 2 k-points): 85 s on 16 vCPUs (Intel Xeon).", "Together these used 34 vCPU-minutes."]}}